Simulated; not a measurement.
{"formula": "K2MnCr2Te6", "space_group": "C2/m", "property": "electric field gradients and quadrupole couplings", "method": {"name": "r²SCAN+rVV10", "program": "dft", "known_error": "In our tests on 74 crystals, none a known magnet or with a U, 83 quadrupole couplings lay typically 10% from the measured ones, but small ones can be far off, and in four salts with nearly degenerate d orbitals Fe's Mössbauer splittings were mostly 1.6 to 3 times too large."}, "notes": ["The gradients are for atoms at rest. Vzz is the tensor's principal value of largest size. A coupling is the size of eQVzz/h, for the isotope's tabulated quadrupole moment Q (Stone, IAEA, INDC(NDS)-0833, 2021). A site's number counts its element's sites in the structure's order.", "Spin–orbit coupling is left out, which can move the gradients at and beside Te. In our tests it moved some heavy elements' by next to nothing, and Bi's in Bi₂Se₃ by over half.", "The gradients are those of the magnetic state, whose order, uneven filling of the orbitals or slight distortion can give a site a gradient or an asymmetry that the structure's symmetry forbids. Where it makes a site's atoms differ, the largest is given. An NQR line leaves out the hyperfine field of that order, which would split it.", "The remaining notes are on the crystal's structure and ground state.", "r²SCAN+rVV10 can give a metal moments that are too large, or that the real one lacks, and can choose the wrong order."], "caution": "Some of these results are doubtful; see the notes after them.", "structure": {"cell": {"a": 6.949, "b": 12.037, "c": 8.453, "beta": 105.94}, "sites": [["K", "4g", 0, 0.1667, 0], ["Mn", "2c", 0, 0, 0.5], ["Cr", "4h", 0, 0.3322, 0.5], ["Te", "4i", 0.2729, 0, 0.3185], ["Te", "8j", 0.2279, 0.1646, 0.6816]], "relaxed_in": "r²SCAN+rVV10", "starting_structure": "a calculated one from the Alexandria database"}, "values": {"sites": {"K": {"Vzz_1e21_V_per_m2": -1.56, "asymmetry": 0.0, "isotope": "39K", "quadrupole_coupling_size_MHz": 2.28, "highest_NQR_line_MHz": 1.14}, "Mn": {"Vzz_1e21_V_per_m2": 0.62, "asymmetry": 0.38, "Vzz_axis": "at 58° to its shortest bond (to Te)", "isotope": "55Mn", "quadrupole_coupling_size_MHz": 4.93, "highest_NQR_line_MHz": 1.44}, "Cr": {"Vzz_1e21_V_per_m2": 0.82, "asymmetry": 0.22, "isotope": "53Cr", "quadrupole_coupling_size_MHz": 2.97, "highest_NQR_line_MHz": 1.5}, "Te1": {"Vzz_1e21_V_per_m2": 16.0, "asymmetry": 0.56}, "Te2": {"Vzz_1e21_V_per_m2": 12.8, "asymmetry": 0.68}}}, "ground_state": {"method": "r²SCAN+rVV10", "program": "dft", "energy_above_hull_meV_per_atom": 27, "magnetic_order": "ferromagnetic", "kind_of_order_is_decided_in_this_method": false}, "notes_on_the_results": {"notes": ["By Löwdin's projections, Mn's d orbitals hold 5.45 electrons, and dxy + dx²−y² − (dxz + dyz)/2 − dz² is 0.00, with z along the axis of Vzz. These counts move charge from anions to cations, so they compare only between sites with like neighbours, and to about 0.03 electron. A positive imbalance makes Vzz more positive, but uneven p orbitals, which aren't counted, often outweigh it.", "At K, Cr, Te1 and Te2, a coarser mesh of k-points may change the gradient by up to a quarter, or by 0.04 × 10²¹ V/m² where it is small.", "The remaining notes are on the crystal's structure and ground state.", "The magnetic order is undecided, since the lowest states are too close to rank with confidence.", "Spin–orbit coupling takes the ground state's density of states at the Fermi level from 0.21 to 0.27 per eV per atom."]}, "run_times": {"this_property": ["r²SCAN+rVV10 single point with electric field gradients, 2 runs (11 atoms, spin-polarised): 1.7 min (240 k-points) and 3.0 min (567 k-points) on 16 vCPUs (Intel Xeon).", "r²SCAN+rVV10 single point (11 atoms, 294 k-points, spin-polarised): 2.0 min on 16 vCPUs (Intel Xeon).", "Together these used 1.8 vCPU-hours."]}}